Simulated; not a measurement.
{"formula": "PdSe2O5", "space_group": "C2/c", "property": "point defect", "of": {"defect": "Mn on Pd's site"}, "method": {"name": "HSE06 supercell at one k-point, with the atoms held where r²SCAN+rVV10 left them after a search in PBEsol, and corrected for its size", "program": "VASP 6.6.1, with our DFT code for the band gap and the permittivities, and pydefect 0.10.1 for the correction", "known_error": "Twelve levels of V to Ni in five semiconductors, none an oxide or halide, lay 0.2 eV too near the valence band on average and up to 0.75."}, "notes": ["Charges from +3 to −1 were calculated, in a supercell of 80 atoms whose images lie 10.4 Å apart. There, at one mean-value k-point, away from Γ, VASP relaxed 26 defect structures with PBEsol, and then, with r²SCAN+rVV10, the best at each charge that the defect held. A relaxation stops, often at its first step in the second functional, once it is predicted to gain under 4 meV more in the first or 8 meV in the second, and that gain is counted. One that runs out of steps may have up to 50 meV left. The size correction (after Kumagai and Oba) uses a static permittivity of 5.7 to 8.3 by axis.", "VASP then ran HSE06 on four of the defect's structures and on the perfect cell, with the atoms held. Those are the states that were stable in r²SCAN or might become so, with any other spin that lay lowest in PBEsol but that neither of the two could hold, and the hybrid hasn't tested any other charge. The valence-band top is the perfect cell's highest level, moved by r²SCAN's step from its k-point to the true top, and the gap of 2.9 eV is HSE06's by our DFT code.", "Where Mn has a partly filled d or f shell, its levels are less sure, since its structures and spins come from semilocal functionals, and a hybrid too can misplace such a shell.", "Only the nearest neighbours are listed, so longer bonds may be left out.", "In such a compound of Pd, HSE06's gap may be too wide as well as too narrow, and the levels' depths err with it.", "The remaining notes are on the crystal's structure and ground state.", "In our tests on compounds of Rh, Ir, Pd, Pt or Au with oxygen or a halogen, the gap in r²SCAN+rVV10 was typically 30 to 50% narrower than HSE06's, which may itself be too wide."], "structure": {"cell": {"a": 12.172, "b": 5.598, "c": 7.065, "beta": 107.59}, "sites": [["Pd", "4a", 0, 0, 0], ["Se", "8f", 0.1397, 0.4115, 0.3208], ["O", "4e", 0, 0.5509, 0.25], ["O", "8f", 0.1296, 0.2299, 0.1266], ["O", "8f", 0.1292, 0.2314, 0.5076]], "relaxed_in": "r²SCAN+rVV10", "starting_structure": "a measured one from the Crystallography Open Database"}, "values": {"host_band_gap_eV": 2.85, "stable_charges": [1, 0], "further_charges_may_be_stable": true, "transition_levels": [{"charges": "+1/0", "above_valence_band_eV": 1.01, "below_conduction_band_eV": 1.84}]}, "ground_state": {"method": "r²SCAN+rVV10", "program": "our DFT code", "energy_above_hull_meV_per_atom": 0, "magnetic_order": "none"}, "notes_on_the_results": {"notes": ["As the Fermi level rises through the gap, the defect's charge goes from +1 to 0. (+1/0) lies 1.01 eV above the valence-band top and 1.84 eV below the conduction-band bottom. No negative state was found to be stable in the gap.", "Counting from the valence-band top, the study from r²SCAN+rVV10's energies, in the same gap, has (+1/0) at 1.31 eV.", "At a charge of +1, with four unpaired electrons and 98% of the atoms' spin on one Mn, it has 4 O at 1.90 Å, where Pd had 4 O at 2.02 Å. At a charge of 0, with five unpaired electrons and 97% of the atoms' spin on one Mn, it has 4 O at 2.05 Å, where Pd had 4 O at 2.02 Å.", "In HSE06 some of the charge is in a band at a charge of −1, so that state is left out.", "At a charge of +3 the run of a structure that isn't among the stable ones in r²SCAN didn't finish soundly, and is left out."]}, "run_times": {"this_property": ["Our DFT code, r²SCAN single point, 2 runs (16 atoms): 14 s (48 k-points) and 14 s (200 k-points) on 4 vCPUs.", "Our DFT code, r²SCAN single point with band energies (16 atoms, 48 k-points, bands at 88 k-points): 10 s on 16 vCPUs (AMD EPYC).", "Our DFT code, r²SCAN single point with band energies, 2 runs (16 atoms): 13 s (48 k-points, bands at 26 k-points) and 14 s (108 k-points, bands at 4 k-points) on 4 vCPUs.", "Our DFT code, HSE06 single point with band energies (16 atoms, 75 k-points, bands at 2 k-points): 1.8 min on 16 vCPUs (AMD EPYC).", "Our DFT code, r²SCAN DFPT Γ-point phonons, permittivity and Born charges with their ground state (16 atoms, 120 k-points, further k-points of its own for the field's response): 1.9 min on 16 vCPUs (AMD EPYC).", "pydefect, finite-size charge corrections, 29 runs: 2 to 3 s each on 4 vCPUs, summing to 74 s.", "Its runs, timed or not, include those on the perfect crystal, and the semilocal search for the defect's structures."]}}